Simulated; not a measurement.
{"formula": "CaAcPuO6", "space_group": "P-31c", "property": "relaxed structure and formation energy", "method": {"name": "r²SCAN+U (U = 1 eV on Pu)", "program": "dft", "known_error": "On 18 oxides and halides of Np and Pu in our tests, each left out of the fit of its elements' energies, it missed measured formation enthalpies by 0.04 eV per atom on average, but, partly against estimated enthalpies, it put some halides 0.05 to 0.27 too low."}, "notes": ["A learned potential took the relaxation's first steps, and DFT finished it. No distortion of lower symmetry was looked for, except any that an order of spins or orbitals brings, so the crystal may be unstable against one.", "The values with spin–orbit coupling rest on a further run, with no atom moved and the spins started along c. All the others leave it out.", "The hull is built from a list of measured and predicted phases of these elements, in the same method. Most of those were relaxed by a learned potential and then loosely by DFT, which in a few left the potential's cell as it was.", "The energies of the metals with a U, and of O₂, F₂ and Cl₂, each have a shift that is fitted to measured formation enthalpies.", "The density takes Pu's mass number as 244.", "The formation energy is relative to fcc Ca, fcc Ac, Pu's fitted energy and O₂'s fitted energy.", "Our list of phases has no other structure of this formula, so none was compared.", "The moments on plutonium are the spins alone, without the orbital moment, which opposes the spin and is usually as large or larger. The real moments on plutonium, and their order, may be quite different, or they may vanish.", "Actinium and plutonium have no stable isotopes, so this crystal is radioactive.", "The formation energy isn't corrected for spin–orbit coupling.", "In our tests on NpO₂ and PuO₂, the gap in r²SCAN+U was 0.9 to 1.4 eV too narrow (against the measured gaps in McCleskey et al., J. Appl. Phys. 113, 013515, 2013).", "With spin–orbit coupling a gap in r²SCAN+U is usually too narrow, so it needn't be nearer the real one than the gap without.", "r²SCAN+U can choose the wrong magnetic order, or give one to a crystal that really has none."], "caution": "Some of these results are doubtful; see the notes after them.", "values": {"formation_energy_eV_per_atom": -3.02, "energy_above_hull_meV_per_atom": 34, "band_gap_eV": 2.18, "gap_is_direct": false, "least_direct_gap_eV": 2.19, "density_g_per_cm3": 6.84, "volume_Å3_per_atom": 16.37, "magnetic_order": "antiferromagnetic", "kind_of_order_is_decided_in_this_method": true, "net_moment_μB_per_formula_unit": 0.0, "band_gap_with_spin_orbit_eV": 1.78, "dimensions_of_bonding": 3, "is_polar": false, "nearest_neighbours_Å": {"Pu–O": 2.0, "Ca–O": 2.32, "Ac–O": 2.54}, "neighbours": {"Ca": "6 O at 2.32 Å [CaO₆ octahedron, angles 72 to 99°]", "Ac": "6 O at 2.54 Å [AcO₆ octahedron]", "Pu": "6 O at 2.00 Å [PuO₆ octahedron]", "O": "1 Pu at 2.00 Å, 1 Ca at 2.32 Å and 1 Ac at 2.54 Å"}, "shortest_distances_of_other_pairs_Å": {"Ca–Pu": 3.34}, "lowest_mixture_of_other_formulas": [{"formula": "Ca2Pu2O7", "space_group": "P-1", "share_of_atoms": 0.611, "formation_energy_eV_per_atom": -3.259, "structure_is_by_analogy": true}, {"formula": "Ac2O2(O2)", "space_group": "C2/m", "share_of_atoms": 0.333, "formation_energy_eV_per_atom": -3.186, "structure_is_by_analogy": true}, {"formula": "O2", "share_of_atoms": 0.056}], "energy_above_that_mixture_meV_per_atom": 34}, "structure": {"cell": {"a": 5.777, "c": 10.197}, "sites": [["Ca", "2c", "1/3", "2/3", 0.25], ["Ac", "2b", 0, 0, 0], ["Pu", "2d", "2/3", "1/3", 0.25], ["O", "12i", 0.0418, 0.3812, 0.6412]], "relaxed_in": "r²SCAN+U (U = 1 eV on Pu)", "before_relaxation": {"source": "a calculated one from the Alexandria database", "space_group": "P-31c", "cell": {"a": 5.816, "c": 10.257}, "sites": [["Ca", "2c", "1/3", "2/3", 0.25], ["Ac", "2b", 0, 0, 0], ["Pu", "2d", "2/3", "1/3", 0.25], ["O", "12i", 0.0422, 0.3797, 0.6409]]}}, "notes_on_the_results": {"notes": ["The lowest orders that were compared lie within 1 meV per magnetic atom of each other, so in this method the crystal would order only below about 10 K, if at all, unless other pairs of spins couple more strongly.", "Through its 6 O, Ca shares edges with 3 Pu, and corners with 6 Ac. Through its 6 O, Ac shares corners with 6 Ca and 6 Pu. Through its 6 O, Pu shares edges with 3 Ca, and corners with 6 Ac.", "Occupations of the f shells' natural orbitals, out of 1 for each spin, with U = 1 eV on Pu: Pu, majority 0.99, 0.51 × 3, 0.22 × 3 and minority 0.37, 0.35 × 2, 0.20 × 3, 0.00. These 5f orbitals are found without spin–orbit coupling, which would mix them, so the real states are combinations of them.", "The electrons with a U may settle in several states, and this is the lowest that a search found in this cell.", "The band gap is indirect, from Γ to a point near k = (0.31, 0, 0). The least direct gap lies at Γ. Here k is in the reciprocal axes of the conventional cell."]}, "run_times": {"relaxation_and_ground_state": ["The learned potential PET-OMat, first guess at the structure, which DFT may not use (18 atoms): 12 s on 4 vCPUs (AMD EPYC).", "r²SCAN+U single point, 8 runs (18 atoms): from 16 s (48 k-points, light settings) to 65 s (48 k-points, spin-polarised) on 4 vCPUs, summing to 4.7 min.", "r²SCAN+U single point, 7 runs (spin-polarised): from 19 s (18 atoms, 196 k-points) to 46 s (36 atoms, 32 k-points, light settings) on 16 vCPUs, summing to 3.6 min.", "r²SCAN+U search for the lowest filling of the orbitals, 2 runs (18 atoms, 12 k-points, spin-polarised, light settings): 12 to 76 s each on 4 vCPUs (AMD EPYC).", "r²SCAN+U relaxation (18 atoms, 48 k-points, spin-polarised, 5 steps): 35 s on 16 vCPUs (AMD EPYC).", "r²SCAN+U single point with band energies, 2 runs (18 atoms, 196 k-points, spin-polarised): 43 s (bands at 15 k-points) and 54 s (bands at 39 k-points) on 16 vCPUs (AMD EPYC).", "r²SCAN+U single point with band energies (18 atoms, 32 k-points, bands at 9 k-points, spin-polarised): 69 s on 4 vCPUs (Intel Xeon).", "r²SCAN+U+SOC single point with band energies, 2 runs (18 atoms, 32 k-points): 66 s (bands at 9 k-points) and 5.0 min (with a search for the band edges over many further k-points) on 16 vCPUs (AMD EPYC).", "Together these used 3.7 vCPU-hours."]}}